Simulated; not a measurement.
{"formula": "Y2O2Te", "space_group": "Fddd", "property": "band gap under pressure", "method": {"name": "r²SCAN, from cells of slightly less and more volume with the shape and atoms relaxed, at 0 K", "program": "dft", "known_error": "In our tests of r²SCAN on nine mostly stiff crystals without moments, the gap's dE/d ln V was on average 1.0 eV from the measured one and its dE/dP 7 meV per GPa, though a soft crystal's error per GPa can be many times that."}, "notes": ["The slopes leave out spin–orbit coupling, which can change them.", "The remaining notes are on the crystal's structure and ground state.", "The gap in r²SCAN is typically 20 to 30% too narrow, by our tests.", "With spin–orbit coupling a gap in r²SCAN is usually too narrow, so it needn't be nearer the real one than the gap without."], "caution": "The crystal's structure or ground state is in some doubt; see the notes after the results.", "structure": {"origin_choice": 2, "cell": {"a": 7.129, "b": 10.046, "c": 10.552}, "sites": [["Y", "16f", 0.125, 0.4454, 0.125], ["O", "16g", 0.125, 0.125, 0.4929], ["Te", "8a", 0.125, 0.125, 0.125]], "relaxed_in": "r²SCAN", "starting_structure": "a calculated one from the Alexandria database"}, "values": {"gap_slope_with_pressure_meV_per_GPa": -11.1, "gap_slope_with_log_volume_eV": 1.21, "least_direct_gap_slope_with_log_volume_eV": 1.21, "hydrostatic_bulk_modulus_GPa": 109}, "ground_state": {"method": "r²SCAN", "program": "dft", "energy_above_hull_meV_per_atom": 71, "band_gap_eV": 2.02, "band_gap_with_spin_orbit_eV": 1.91, "magnetic_order": "none"}, "notes_on_the_results": {"notes": ["With 2% less and more volume (steps of 0.02 in ln V), and the shape and atoms relaxed, the pressure changes by +2.27 and −2.08 GPa, which is a bulk modulus of 109 GPa. Each 1% of volume changes a by 0.45%, b by 0.27% and c by 0.28%.", "The r²SCAN gap changes by −26 meV when squeezed and by +22 meV when stretched, so dE/d ln V is 1.21 eV and dE/dP is −11.1 meV per GPa.", "The gap stays direct, so the least direct gap has nearly the same slope.", "The remaining notes are on the crystal's structure and ground state.", "The crystal lies 71 meV per atom above another structure of this formula, one from the Materials Project in space group I4/mmm."]}, "run_times": {"this_property": ["r²SCAN relaxation in a fixed cell, 8 runs (10 atoms, 6×6×6 k-mesh): from 4 s (1 step) to 16 s (3 steps) on 16 vCPUs, summing to 67 s.", "r²SCAN single point with band energies, 3 runs (10 atoms, 4×4×4 k-mesh, bands at 48 k-points): 14 s each on 4 vCPUs (Intel Xeon), summing to 42 s.", "Together these used 21 vCPU-minutes."]}}